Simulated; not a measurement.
{"formula": "V4O7", "space_group": "P-1", "property": "the elastic constants, and the bulk, shear and Young's moduli, in a hybrid", "method": {"name": "small strains in a hybrid, starting from the crystal as relaxed in B3LYP", "program": "dft", "run_in": "B3LYP", "as_run": ["The DFT code strained the relaxed crystal in B3LYP. Its stresses aren't corrected for its coarse k-mesh, since r²SCAN may not hold this insulator's state."], "in_general": "The crystal is strained slightly along each independent direction, in the hybrid that relaxed it and its own magnetic order. Each cell's atoms are relaxed on a coarse k-mesh, and r²SCAN's change of stress on a fine one corrects for that, except in a magnetic or correlated insulator, or where a strain nearly closes r²SCAN's gap. The moduli are Hill's means at 0 K. The DFT code relaxes the crystal and each strained cell's atoms, and gives the stresses. Our own scripts combine them and fit the constants."}, "caution": "Some of these results are doubtful; see the notes after them.", "structure": {"cell": {"a": 5.569, "b": 6.894, "c": 7.02, "alpha": 63.45, "beta": 71.38, "gamma": 76.33}, "sites": [["V", "2i", 0.1886, 0.0985, 0.2564], ["V", "2i", 0.1888, 0.1039, 0.7537], ["V", "2i", 0.271, 0.6346, 0.5926], ["V", "2i", 0.2821, 0.6267, 0.0874], ["O", "2i", 0.0301, 0.1683, 0.0148], ["O", "2i", 0.0895, 0.4073, 0.2477], ["O", "2i", 0.1637, 0.7719, 0.3025], ["O", "2i", 0.1997, 0.9459, 0.5725], ["O", "2i", 0.357, 0.3265, 0.5952], ["O", "2i", 0.4041, 0.526, 0.8477], ["O", "2i", 0.4515, 0.8886, 0.8718]], "relaxed_in": "B3LYP", "starting_structure": "a measured one from the Crystallography Open Database"}, "values": {"bulk_modulus_in_GPa": 208, "shear_modulus_in_GPa": 97, "Young's_modulus_in_GPa": 251}, "notes_on_the_results": {"notes": ["The DFT code strained the relaxed crystal in B3LYP. Its stresses aren't corrected for its coarse k-mesh, since r²SCAN may not hold this insulator's state.", "Elastic constants in GPa (atoms relaxed under strains of about 1%, x along a and y in the plane of a and b): C₁₁ = 333, C₁₂ = 132, C₁₃ = 159, C₂₂ = 352, C₂₃ = 132, C₃₃ = 346, C₄₄ = 93.0, C₅₅ = 112, C₆₆ = 87.0, C₁₄ = −12.1, C₁₅ = −26.9, C₁₆ = −10.3, C₂₄ = −12.7, C₂₅ = −12.3, C₂₆ = −1.3, C₃₄ = 9.7, C₃₅ = 12.8, C₃₆ = 5.8, C₄₅ = −1.4, C₄₆ = 4.5, C₅₆ = −6.5.", "A polycrystal, by Hill's mean: bulk modulus 208 GPa, shear modulus 96.6 GPa, Young's modulus 251 GPa, Poisson's ratio 0.30."]}, "run_times": {"this_calculation": ["B3LYP relaxation in a fixed cell for the elastic constants, 13 runs (44 atoms, 16 k-points, spin-polarised): from 34 min (4 steps) to 1.8 h (8 steps) on 32 vCPUs, summing to 15 h."]}}